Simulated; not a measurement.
{"formula": "Mn5Si2", "space_group": "P4_12_12", "property": "electric field gradients and quadrupole couplings", "method": {"name": "r²SCAN", "program": "dft", "known_error": "In our tests on 74 crystals, none a known magnet or with a U, 83 quadrupole couplings lay typically 10% from the measured ones, but small ones can be far off, and in four salts with nearly degenerate d orbitals Fe's Mössbauer splittings were mostly 1.6 to 3 times too large."}, "notes": ["The gradients are for atoms at rest. Vzz is the tensor's principal value of largest size. A coupling is the size of eQVzz/h, for the isotope's tabulated quadrupole moment Q (Stone, IAEA, INDC(NDS)-0833, 2021). A site's number counts its element's sites in the structure's order.", "The remaining notes are on the crystal's structure and ground state.", "r²SCAN can give a metal moments that are too large, or that the real one lacks, and can choose the wrong order.", "r²SCAN's large moments on Mn made several metals' volumes over 5% too large in our tests."], "caution": "Some of these results are doubtful; see the notes after them.", "values": {"sites": {"Mn1": {"Vzz_1e21_V_per_m2": -5.06, "asymmetry": 0.17, "Vzz_axis": "towards a neighbouring Mn", "isotope": "55Mn", "quadrupole_coupling_size_MHz": 40.4, "highest_NQR_line_MHz": 12.0}, "Mn2": {"Vzz_1e21_V_per_m2": 2.45, "asymmetry": 0.23, "Vzz_axis": "at 52° to its shortest bond (to Si)", "isotope": "55Mn", "quadrupole_coupling_size_MHz": 19.5, "highest_NQR_line_MHz": 5.8}, "Mn3": {"Vzz_1e21_V_per_m2": 4.42, "asymmetry": 0.45, "isotope": "55Mn", "quadrupole_coupling_size_MHz": 35.3, "highest_NQR_line_MHz": 10.2}, "Mn4": {"Vzz_1e21_V_per_m2": 2.8, "asymmetry": 0.14, "isotope": "55Mn", "quadrupole_coupling_size_MHz": 22.3, "highest_NQR_line_MHz": 6.67}, "Mn5": {"Vzz_1e21_V_per_m2": -3.4, "asymmetry": 0.41, "isotope": "55Mn", "quadrupole_coupling_size_MHz": 27.1, "highest_NQR_line_MHz": 7.88}, "Mn6": {"Vzz_1e21_V_per_m2": 4.37, "asymmetry": 0.79, "isotope": "55Mn", "quadrupole_coupling_size_MHz": 34.9, "highest_NQR_line_MHz": 9.55}, "Si1": {"Vzz_1e21_V_per_m2": 3.14, "asymmetry": 0.88}, "Si2": {"Vzz_1e21_V_per_m2": -2.82, "asymmetry": 0.94}}}, "structure": {"cell": {"a": 8.961, "c": 8.917}, "sites": [["Mn", "4a", 0.05, 0.05, 0], ["Mn", "4a", 0.3569, 0.3569, 0], ["Mn", "8b", 0.0112, 0.6008, 0.829], ["Mn", "8b", 0.0468, 0.1256, 0.2873], ["Mn", "8b", 0.0783, 0.315, 0.8334], ["Mn", "8b", 0.1766, 0.7752, 0.601], ["Si", "8b", 0.029, 0.2306, 0.542], ["Si", "8b", 0.1069, 0.3076, 0.1066]], "relaxed_in": "r²SCAN", "starting_structure": "a measured one from the Crystallography Open Database"}, "ground_state": {"method": "r²SCAN", "program": "dft", "energy_above_hull_meV_per_atom": 74, "magnetic_order": "ferrimagnetic", "kind_of_order_is_decided_in_this_method": false}, "notes_on_the_results": {"notes": ["By Löwdin's projections, Mn1's d orbitals hold 5.72 electrons, and dxy + dx²−y² − (dxz + dyz)/2 − dz² is −0.07, with z along the axis of Vzz; Mn3's d orbitals hold 5.88 electrons, and dxy + dx²−y² − (dxz + dyz)/2 − dz² is +0.08, with z along the axis of Vzz; Mn6's d orbitals hold 5.64 electrons, and dxy + dx²−y² − (dxz + dyz)/2 − dz² is +0.08, with z along the axis of Vzz. These counts move charge from anions to cations, so they compare only between sites with like neighbours, and to about 0.03 electron. A positive imbalance makes Vzz more positive, but uneven p orbitals, which aren't counted, often outweigh it.", "At Si1 and Si2, a coarser mesh of k-points may change the gradient by up to a quarter, or by 0.04 × 10²¹ V/m² where it is small.", "The gradients are those of the magnetic state, whose order, uneven filling of the orbitals or slight distortion can give a site a gradient or an asymmetry that the structure's symmetry forbids. Where it makes a site's atoms differ, the largest is given. Vzz runs from +3.15 to +4.42 at Mn3, from +2.56 to +2.80 at Mn4, from −3.40 to −3.16 at Mn5, from −3.88 to +4.37 at Mn6, from +2.89 to +3.14 at Si1 and from −2.82 to −2.53 at Si2. An NQR line leaves out the hyperfine field of that order, which would split it.", "Where the asymmetry is near 1, Vzz's sign and axis say little.", "The remaining notes are on the crystal's structure and ground state.", "The magnetic order is undecided, since the lowest states are too close to rank with confidence.", "A non-collinear magnetic order, of which none was calculated, is likely to be lower.", "In its magnetic order, a distortion shifts atoms by up to 0.06 Å, which is averaged out in the structure that is given."]}, "run_times": {"this_property": ["r²SCAN single point with electric field gradients, 2 runs (56 atoms, spin-polarised): 9.7 min (96 k-points) and 12 min (128 k-points) on 16 vCPUs (AMD EPYC).", "r²SCAN single point (56 atoms, 128 k-points, spin-polarised): 14 min on 16 vCPUs (AMD EPYC).", "Together these used 9.5 vCPU-hours."]}}